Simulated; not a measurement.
{"formula": "RbPbYTe3", "space_group": "P2_1/m", "property": "electric field gradients and quadrupole couplings", "method": {"name": "r²SCAN+rVV10", "program": "dft", "known_error": "In our tests on 74 crystals, 83 quadrupole couplings of various elements lay typically 10% from the measured ones, and within 25% four times in five, though small ones can be far off."}, "notes": ["The gradients are for atoms at rest. Vzz is the tensor's principal value of largest size. A coupling is the size of eQVzz/h, for the isotope's tabulated quadrupole moment Q (Stone, IAEA, INDC(NDS)-0833, 2021). A site's number counts its element's sites in the structure's order.", "Spin–orbit coupling is left out, which can move the gradients at and beside Pb and Te. In our tests it moved some heavy elements' by next to nothing, and Bi's in Bi₂Se₃ by over half.", "We haven't compared a gradient at Pb with measurement, so the known error doesn't cover it.", "The remaining notes are on the crystal's structure and ground state.", "Without spin–orbit coupling, the gap in r²SCAN+rVV10 of a compound of Pb, Bi or Po can be far wider than the real one, as it is in PbTe and Bi₂Te₃.", "With spin–orbit coupling a gap in r²SCAN+rVV10 is usually too narrow, so it needn't be nearer the real one than the gap without."], "caution": "Some of these results are doubtful; see the notes after them.", "structure": {"cell": {"a": 9.479, "b": 4.46, "c": 11.677, "beta": 108.75}, "sites": [["Rb", "2e", 0.2144, 0.25, 0.2575], ["Pb", "2e", 0.1395, 0.25, 0.5507], ["Y", "2e", 0.6343, 0.25, 0.1566], ["Te", "2e", 0.1223, 0.25, 0.7976], ["Te", "2e", 0.5999, 0.25, 0.8887], ["Te", "2e", 0.6401, 0.25, 0.4283]], "relaxed_in": "r²SCAN+rVV10", "starting_structure": "a calculated one from the Alexandria database"}, "values": {"sites": {"Rb": {"Vzz_1e21_V_per_m2": -2.6, "asymmetry": 0.93, "Vzz_axis": "at 46° to its shortest bond (to Te)", "isotope": "87Rb", "quadrupole_coupling_size_MHz": 8.38, "highest_NQR_line_MHz": 4.76}, "Pb": {"Vzz_1e21_V_per_m2": -8.7, "asymmetry": 0.95}, "Y": {"Vzz_1e21_V_per_m2": 1.06, "asymmetry": 0.83}, "Te1": {"Vzz_1e21_V_per_m2": 31.9, "asymmetry": 0.03}, "Te2": {"Vzz_1e21_V_per_m2": -1.42, "asymmetry": 0.37}, "Te3": {"Vzz_1e21_V_per_m2": -25.7, "asymmetry": 0.5}}}, "ground_state": {"method": "r²SCAN+rVV10", "program": "dft", "energy_above_hull_meV_per_atom": 83, "magnetic_order": "none"}, "notes_on_the_results": {"notes": ["Where the asymmetry is near 1, Vzz's sign and axis say little."]}, "run_times": {"this_property": ["r²SCAN+rVV10 single point with electric field gradients (12 atoms, 84 k-points): 43 s on 16 vCPUs (Intel Xeon)."]}}